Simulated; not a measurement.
{"title": "HF turning OH into H₂O, on W(110), with half a layer of O in threefold hollows (2×1) (after 1 HF)", "sort": "an anion's removal by an acid", "process": "chemical etching, by neutral molecules or atoms in a vacuum, with no ions, light or solvent", "equation": "*W + *OH + HF(g) → *W–F + H₂O(g)", "notation": "A star marks an atom that is bound to the rest of the solid, a dot a dangling bond, and (g) one molecule or atom in the gas. A cation is written with every halogen that touches it, shared ones included, and without its other anions, so that isn't its valence.", "surface": "W(110), with half a layer of O in threefold hollows (2×1). The surface had already been through *W + *O + HF(g) → *W–F + *O–H. Each earlier step gave the lowest such product that a search found, whatever its barrier.", "molecules": ["HF, hydrogen fluoride"], "series": [{"series": "A molecule parts over two of the surface's atoms (the etchant: HF; the proton's relay: none; the earlier steps: 1 × HF on one anion; the atoms to which its halves are drawn: a cation and OH)", "what_changes": "the surface and its site", "here": "W(110), with half a layer of O in threefold hollows (2×1); W and OH"}, {"series": "A molecule parts over two of the surface's atoms (the etchant: HX; the proton's relay: none; the surface: W(110), with half a layer of O in threefold hollows (2×1); the earlier steps: 1 × HX on one O; the atoms to which its halves are drawn: W and OH)", "what_changes": "the halogen X", "here": "F"}], "method": {"slab": "The slab was cut from the bulk crystal, with 4 atomic layers. The lowest 2 are held at the bulk's places. For this record DFT relaxed all but the 32 held atoms of the slab's 74 (W₆₄HO₈F), in a periodic cell of 10.95 by 10.95 Å at 109° (1.13 nm²) that is 25 Å high.", "dft": "Plane-wave PAW DFT, with a cutoff of 570 eV (around which the plane waves fade out), a 3×3 mesh of k-points centred on Γ, Gaussian smearing of 0.2 eV and a dipole correction. Each gas is one molecule in a box, at the same cutoff. Structures were converged on r²SCAN+rVV10's own forces, to 0.03 eV/Å unless a doubt says otherwise, by our optimiser, in which a learned potential only chooses the next point. Each energy is then a single point with a search for lower electronic states, magnetic ones included. The values in rev-vdW-DF2 and RPBE are such single points on r²SCAN+rVV10's structures, and not those methods' own minima or saddles. RPBE has no dispersion term, so can put a state that dispersion binds, as it does a large adsorbed molecule, far too high. The values on a finer k-mesh are single points on the same structures.", "search": "Paths were searched with the potential PET-MAD (PET-MAD-S 1.6, learned from r²SCAN without spin), with D3(BJ) added. From 6 choices of reacting atoms it relaxed 103 poses with the bonds half made, tried to climb from 9 of them to saddles, and drove the bonds from 10 other starts, and found 8 paths, repeats included. The choices were of these sorts: over two bonded atoms; over two atoms that aren't bonded. 7 of the lowest paths were then tried in DFT. The record gives one that runs downhill from the gas if there is one, and otherwise the lowest, preferring those without side reactions. Each saddle has a negative curvature in DFT, and was followed down on both sides. A lower path, or another reaction altogether, may exist. Any barrier between the gas and the path's start wasn't searched for in DFT. Beside those counts, a second search from 27 new starts, with another learned potential, offered DFT two further paths. The path that is given came from it. The lowest product was also sought by a second search, from new starts.", "zero_point_terms": "They are harmonic, from the vibrations of 7 atoms at and around the reacting bonds, with all the others held.", "warnings": "The optimiser's points go through the program's interface for dynamics, which can warn of a trajectory's energy whenever the search jumps to an unrelated structure. A real change of electronic state at a given structure shows against its single point, and is then listed as a doubt."}, "known_errors": ["This sort of step hasn't been checked against measurements. Where 17 saddles from the same search were set against experiments, mostly for small molecules on silicon and metals, r²SCAN+rVV10's energy from the gas was off by 0.38 eV on average (70% of their mean size), and too low in 16. In a related check of 14 measured bonds of H, O, Cl and I atoms to metals, r²SCAN+rVV10 overbound by a mean 12% (28% in the four with a halogen), where RPBE erred by 5%.", "In a random 44 steps with a whole barrier, a harder search from another seed moved that by a mean 0.04 eV (3%), and lowered no highest saddle by over 0.05 eV, but in two it found only a barrier 0.3 or 0.5 eV (5 or 48%) higher. Of eight with a partial or stray path, it lowered one by 1.05 eV (75% of those barriers' mean). Of 11 with no barrier, it gave a saddle in one. ", "Energies are electronic ones, extrapolated to no smearing, with no zero-point, thermal or entropy terms and no spin–orbit coupling. They hold for this slab and coverage, and the slab's size wasn't varied for this case.", "A surface that earlier steps prepared may not be in its lowest form. "], "reacting_bonds": {"mechanism_searched": "The molecule's F goes to W. Its H goes to OH, which leaves as H₂O.", "site_and_mechanism": "over two bonded atoms", "bonds_to_form": ["W49–F75", "O65–H76"], "bonds_to_break": ["F75–H76"], "bonds_free_to_break_or_stay": ["O65–W49", "O65–W53", "O65–W54"]}, "outcome": "One saddle was found on the path. The step's largest rise is from the path's end to the products apart.", "values": [{"quantity": "barrier", "definition": "The energy of the saddle less that of the adsorbed complex. The path itself starts 0.31 eV above the latter, and no barrier between those two was calculated.", "eV": {"r²SCAN+rVV10": 0.33, "rev-vdW-DF2": 0.44, "RPBE": 0.52, "r²SCAN+rVV10 on a finer k-mesh": 0.32}, "agreement": "The slab's 2 methods with dispersion span 0.11 eV, or 33% of r²SCAN+rVV10's value.", "zero_point_term_to_add_eV": {"r²SCAN+rVV10": -0.03}}, {"quantity": "saddle's energy from the gas", "definition": "The energy of the saddle less that of the reactants apart. It's negative where the saddle lies below the gas's level.", "eV": {"r²SCAN+rVV10": -0.28, "rev-vdW-DF2": -0.12, "RPBE": 0.26, "r²SCAN+rVV10 on a finer k-mesh": -0.29}, "agreement": "The slab's 2 methods with dispersion agree on the sign, and span 0.16 eV, or 57% of r²SCAN+rVV10's value. RPBE, without dispersion, has the opposite sign to r²SCAN+rVV10.", "zero_point_term_to_add_eV": {"r²SCAN+rVV10": 0.06}}, {"quantity": "reverse barrier", "definition": "The energy of the saddle less that of the path's end.", "eV": {"r²SCAN+rVV10": 0.48, "rev-vdW-DF2": 0.49, "RPBE": 0.45, "r²SCAN+rVV10 on a finer k-mesh": 0.49}, "agreement": "The slab's 2 methods with dispersion span 0.01 eV, or 2% of r²SCAN+rVV10's value.", "zero_point_term_to_add_eV": {"r²SCAN+rVV10": -0.02}}, {"quantity": "largest rise", "definition": "Each method's own largest rise from one state to a later one, between the reactants and the products, among the states that it calculated. In r²SCAN+rVV10 it's from the path's end to the products apart. In r²SCAN+rVV10 its surface after the step lies 0.18 eV above the lowest product found, so a better way to the gas may need up to that much less.", "eV": {"r²SCAN+rVV10": 1.17, "rev-vdW-DF2": 0.98, "RPBE": 0.52, "r²SCAN+rVV10 on a finer k-mesh": 1.16}, "agreement": "The slab's 2 methods with dispersion span 0.19 eV, or 16% of r²SCAN+rVV10's value.", "zero_point_term_to_add_eV": {"r²SCAN+rVV10": -0.09}}, {"quantity": "adsorption energy", "definition": "The energy of the adsorbed complex less that of the reactants apart. It's negative where the gas binds, before it reacts. Only places near the reacting sites were searched.", "eV": {"rev-vdW-DF2": -0.56, "RPBE": -0.26}, "zero_point_term_to_add_eV": {"r²SCAN+rVV10": 0.08}}, {"quantity": "reaction energy", "definition": "The energy of the products apart less that of the reactants apart. It's negative where the step releases energy. The surface after was relaxed from this path's end, and may not be in its lowest form.", "eV": {"r²SCAN+rVV10": 0.4, "rev-vdW-DF2": 0.38, "RPBE": 0.08, "r²SCAN+rVV10 on a finer k-mesh": 0.38}, "agreement": "The slab's 2 methods with dispersion agree on the sign, and span 0.02 eV, or 5% of r²SCAN+rVV10's value. RPBE, without dispersion, has the same sign as r²SCAN+rVV10.", "zero_point_term_to_add_eV": {"r²SCAN+rVV10": -0.01}}, {"quantity": "reaction energy to the lowest product found", "definition": "The same equation's energy, to the lowest product of a separate search over sites and conformers, which a learned potential proposed and DFT relaxed. No path to that product was calculated. This case's series take this value. Its route or site: over two bonded atoms. In it F75 is bonded to W53, W49 and W54.", "eV": {"r²SCAN+rVV10": 0.22, "rev-vdW-DF2": 0.26, "RPBE": 0.09, "r²SCAN+rVV10 on a finer k-mesh": 0.22}, "agreement": "The slab's 2 methods with dispersion agree on the sign, and span 0.04 eV, or 18% of r²SCAN+rVV10's value. RPBE, without dispersion, has the same sign as r²SCAN+rVV10."}, {"quantity": "reaction energy before anything leaves", "definition": "The energy of the path's end less that of the reactants apart.", "eV": {"r²SCAN+rVV10": -0.76, "RPBE": -0.2, "r²SCAN+rVV10 on a finer k-mesh": -0.78}, "zero_point_term_to_add_eV": {"r²SCAN+rVV10": 0.08}}, {"quantity": "desorption energy of what leaves", "definition": "The energy of the products apart less that of the path's end. It includes the surface's relaxation afterwards, and no barrier to it was searched for. In r²SCAN+rVV10 its surface after the step lies 0.18 eV above the lowest product found, so a better way to the gas may need up to that much less.", "eV": {"r²SCAN+rVV10": 1.17, "rev-vdW-DF2": 0.98, "RPBE": 0.28, "r²SCAN+rVV10 on a finer k-mesh": 1.16}, "agreement": "The slab's 2 methods with dispersion agree on the sign, and span 0.19 eV, or 16% of r²SCAN+rVV10's value. RPBE, without dispersion, has the same sign as r²SCAN+rVV10.", "zero_point_term_to_add_eV": {"r²SCAN+rVV10": -0.09}}], "rate_constants": {"about": "log₁₀ of rates in s⁻¹ over one saddle at one site, by harmonic transition-state theory. Each takes its method's energies, and r²SCAN+rVV10's quantum vibrations of the atoms that the zero-point terms cover, with those under 50 cm⁻¹ raised to that. The spread is that of the methods with dispersion. It isn't the whole error, since tunnelling, other paths, anharmonic motion and the other atoms' entropy are left out. None is given where a barrier is too low for the theory, or from a molecule that the method binds by under 3kT. They haven't been checked against measurements, and aren't rates of growth or etching.", "tables": [{"of": "From the gas over the saddle. It's for a free site and an ideal gas at 1 Torr, and holds while adsorbed molecules mostly desorb again. None is given where they would mostly fill the site. The products lie above this saddle, so the whole step can be far slower.", "rates": [{"celsius": 25, "log10_per_second": {"r²SCAN+rVV10": null, "rev-vdW-DF2": 4.2, "RPBE": -2.2}}, {"celsius": 250, "log10_per_second": {"r²SCAN+rVV10": null, "rev-vdW-DF2": 3.7, "RPBE": 0.0}}, {"celsius": 600, "log10_per_second": {"r²SCAN+rVV10": 4.4, "rev-vdW-DF2": 3.5, "RPBE": 1.3}, "spread_in_decades": 0.9}]}, {"of": "From the adsorbed complex over the saddle. The molecule can desorb instead, so this doesn't rank gases by how readily they react. The products lie above this saddle, so the whole step can be far slower.", "rates": [{"celsius": 25, "log10_per_second": {"r²SCAN+rVV10": 7.4, "rev-vdW-DF2": 5.6, "RPBE": 4.2}, "spread_in_decades": 1.8}, {"celsius": 250, "log10_per_second": {"r²SCAN+rVV10": 9.8, "rev-vdW-DF2": 8.8, "RPBE": 8.1}, "spread_in_decades": 1.0}, {"celsius": 600, "log10_per_second": {"r²SCAN+rVV10": 11.2, "rev-vdW-DF2": 10.6, "RPBE": null}, "spread_in_decades": 0.6}]}, {"of": "Backwards from the path's end over the saddle. The molecule can desorb instead, so this doesn't rank gases by how readily they react.", "rates": [{"celsius": 25, "log10_per_second": {"r²SCAN+rVV10": 4.9, "rev-vdW-DF2": 4.8, "RPBE": 5.4}, "spread_in_decades": 0.1}, {"celsius": 250, "log10_per_second": {"r²SCAN+rVV10": 8.5, "rev-vdW-DF2": 8.4, "RPBE": 8.8}, "spread_in_decades": 0.1}, {"celsius": 600, "log10_per_second": {"r²SCAN+rVV10": 10.4, "rev-vdW-DF2": 10.4, "RPBE": null}, "spread_in_decades": 0.0}]}]}, "states": {"about": "All of these are r²SCAN+rVV10's, unless a key names another method. An atom's number is its place in the cell, and a bonded neighbour is any atom within about 1.3 times the sum of the covalent radii, which at a saddle can be a mere contact. Energies count from the surface before the step, with any arriving gas far away. An imaginary wavenumber is from DFT's curvature along a direction that the optimiser's model gave, so its size is a lower limit. Stiff vibrations are the harmonic ones above 1300 cm⁻¹, of the atoms around the reacting bonds alone. Where a molecule has no bound empty level, its LUMO is a state of its box. A d band's centre is taken from 10 eV below the Fermi level to 5 eV above. The dipole is the whole cell's, and is positive where its positive end is on top.", "in_order": [{"state": "the surface before the step", "is": "a minimum", "lengths_Å": {"O65–W49": 2.21, "O65–W53": 2.11, "O65–W54": 2.21}, "stiff_vibrations_per_cm": [3731], "bonded_neighbours_Å": {"W49": "O65 2.21, 10 W at 2.59 to 3.21", "W53": "O68 2.06, O65 2.11, 10 W at 2.62 to 3.17", "W54": "O66 2.03, O65 2.21, F73 2.16, 10 W at 2.64 to 3.21", "O65": "H74 0.97, W53 2.11, W54 2.21, W49 2.21"}, "bader_charges_e": {"W49": 0.21, "W53": 0.53, "W54": 0.75, "O65": -1.25}, "work_function_eV": 4.77, "d_band_centres_from_the_fermi_level_eV": {"W49": -0.42, "W53": -0.43, "W54": -0.47}, "dipole_e_Å": 0.21}, {"state": "the arriving gas", "is": "a molecule of HF", "lengths_Å": {"F75–H76": 0.92}, "stiff_vibrations_per_cm": [4095], "bonded_neighbours_Å": {"F75": "H76 0.92", "H76": "F75 0.92"}, "bader_charges_e": {"F75": -0.72, "H76": 0.72}, "homo_lumo_gap_eV": {"r²SCAN+rVV10": 9.73}}, {"state": "the adsorbed complex", "is": "a minimum off the path, the lowest that was found with the gas whole, which may lie at another site", "lengths_Å": {"F75–H76": 0.96, "H76–O66": 1.62, "F75–H74": 1.68}, "stiff_vibrations_per_cm": [3178, 3355], "bonded_neighbours_Å": {"O66": "W54 2.05, W50 2.10, W55 2.10", "H74": "O65 0.99", "F75": "H76 0.96", "H76": "F75 0.96"}, "bader_charges_e": {"O66": -1.2, "H74": 0.68, "F75": -0.75, "H76": 0.74, "sum over the atoms from the gas": -0.02}, "work_function_eV": 5.21, "dipole_e_Å": -0.06}, {"state": "the path's start", "is": "a minimum", "energy_eV": -0.3, "lengths_Å": {"W49–F75": 2.32, "O65–H76": 2.41, "F75–H76": 0.97, "O65–W49": 3.13, "O65–W53": 2.12, "O65–W54": 2.12}, "other_bonds_since_the_reactants": "W59–F73 formed"}, {"state": "the saddle", "is": "a saddle", "energy_eV": -0.28, "lengths_Å": {"W49–F75": 2.35, "O65–H76": 2.16, "F75–H76": 0.95, "O65–W49": 3.14, "O65–W53": 2.13, "O65–W54": 2.14}, "angles_deg": {"H76–F75–W49": 103, "O65–W49–F75": 54, "F75–H76–O65": 106, "W49–O65–H76": 58, "W53–O65–H76": 86, "W54–O65–H76": 128}, "imaginary_wavenumber_per_cm": 352, "stiff_vibrations_per_cm": [3569, 3717], "bonded_neighbours_Å": {"W49": "F75 2.35, 10 W at 2.58 to 3.17", "W53": "O68 2.11, O65 2.13, 10 W at 2.59 to 3.22", "W54": "O66 2.04, O65 2.14, F73 2.39, 10 W at 2.66 to 3.33", "O65": "H74 0.97, W53 2.13, W54 2.14", "F75": "H76 0.95, W49 2.35", "H76": "F75 0.95"}, "bader_charges_e": {"W49": 0.22, "W53": 0.55, "W54": 0.72, "O65": -1.2, "F75": -0.76, "H76": 0.75}, "work_function_eV": 4.78, "dipole_e_Å": 0.21, "other_bonds_since_the_reactants": "W59–F73 formed"}, {"state": "the path's end", "is": "a minimum", "energy_eV": -0.76, "lengths_Å": {"W49–F75": 2.05, "O65–H76": 1.05, "F75–H76": 1.37, "O65–W49": 3.19, "O65–W53": 2.27, "O65–W54": 2.32}, "stiff_vibrations_per_cm": [1475, 2374, 3747], "bonded_neighbours_Å": {"W49": "F75 2.05, 10 W at 2.58 to 3.20", "W53": "O68 2.08, O65 2.27, 10 W at 2.59 to 3.20", "W54": "O66 2.03, O65 2.32, F73 2.50, 10 W at 2.66 to 3.31", "O65": "H74 0.97, H76 1.05, W53 2.27, W54 2.32", "F75": "W49 2.05", "H76": "O65 1.05"}, "bader_charges_e": {"W49": 0.41, "W53": 0.48, "W54": 0.55, "O65": -1.26, "F75": -0.73, "H76": 0.69}, "work_function_eV": 4.72, "dipole_e_Å": 0.24, "other_bonds_since_the_reactants": "W59–F73 formed"}, {"state": "the surface after the step", "is": "a minimum", "lengths_Å": {"W49–F75": 1.9}, "bonded_neighbours_Å": {"W49": "F75 1.90, 10 W at 2.61 to 3.27", "W53": "O68 2.04, 10 W at 2.64 to 3.17", "W54": "O66 2.03, F73 2.44, 10 W at 2.66 to 3.22", "F75": "W49 1.90"}, "bader_charges_e": {"W49": 0.59, "W53": 0.34, "W54": 0.41, "F75": -0.66}, "work_function_eV": 5.4, "dipole_e_Å": -0.18, "other_bonds_since_the_reactants": "W59–F73 formed"}, {"state": "the leaving gas", "is": "a molecule of H₂O", "lengths_Å": {"O65–H76": 0.96}, "stiff_vibrations_per_cm": [1642, 3813, 3912], "bonded_neighbours_Å": {"O65": "H76 0.96, H74 0.96", "H76": "O65 0.96"}, "bader_charges_e": {"O65": -1.14, "H76": 0.57}, "homo_lumo_gap_eV": {"r²SCAN+rVV10": 7.22}}]}, "structures": {"about": "Positions in Å of the reacting groups and the atoms that hold them, with the vacuum along +z. The minima and saddles are r²SCAN+rVV10's. The slab is periodic in its plane, so two bonded atoms may be printed a cell apart.", "the path's start": "W49 3.50 5.20 12.63; W53 6.43 5.19 12.76; W54 5.45 7.67 12.74; O65 5.80 6.39 14.39; H74 6.49 6.69 14.99; F75 3.85 4.77 14.88; H76 4.70 4.29 14.83", "the saddle": "W49 3.50 5.20 12.61; W53 6.43 5.18 12.76; W54 5.45 7.66 12.75; O65 5.79 6.36 14.42; H74 6.50 6.67 15.00; F75 3.74 4.86 14.93; H76 4.65 4.62 15.01", "the path's end": "W49 3.51 5.20 12.68; W53 6.42 5.17 12.75; W54 5.44 7.68 12.69; O65 5.78 6.38 14.57; H74 6.40 6.63 15.27; F75 3.74 5.22 14.71; H76 4.90 5.93 14.90"}, "run_times": ["search for the lowest product with the learned potential PET-MAD and D3(BJ), 2 runs (74 to 76 atoms): 179 to 218 s each on 16 vCPUs (AMD EPYC, Intel Xeon).", "r²SCAN+rVV10 relaxation, with the learned potential PET-MAD choosing the steps, 16 runs (72 to 76 atoms): 154 to 1,763 s each on 16 vCPUs (AMD EPYC, Intel Xeon, Intel Xeon 6975P-C).", "r²SCAN+rVV10 single point, with a search for lower electronic states, 19 runs (72 to 76 atoms): 523 to 1,994 s each on 16 vCPUs (AMD EPYC, AMD EPYC 9R45, Intel Xeon, Intel Xeon 6975P-C).", "r²SCAN+rVV10 relaxation of a molecule in the DFT code, with the learned potential PET-MAD choosing the steps, 2 runs (2 to 3 atoms): 11 to 35 s each on 8 vCPUs (AMD EPYC, Intel Xeon).", "r²SCAN+rVV10 single point of a molecule in the DFT code, with a search for lower electronic states, 4 runs (2 to 3 atoms): 13 to 36 s each on 8 vCPUs (AMD EPYC, Intel Xeon).", "relaxations with the learned potential PET-MAD and D3(BJ), 2 runs (73 to 74 atoms): 60 to 70 s each on 8 vCPUs (Intel Xeon).", "search for the step's paths with the learned potential PET-MAD and D3(BJ) (76 atoms): 2,054 s on 16 vCPUs (AMD EPYC).", "starts for a second search with the learned potential PET-MAD and D3(BJ) (76 atoms): 161 s on 8 vCPUs (Intel Xeon).", "searches for saddles and their ends with a learned potential, and not DFT (76 atoms): 75 s on one shared H100.", "single points on a second search's paths with the learned potential PET-MAD and D3(BJ) (76 atoms): 66 s on 4 vCPUs (Intel Xeon).", "r²SCAN+rVV10 search for saddles and their ends in the DFT code, with the learned potential PET-MAD choosing the steps (76 atoms): 9,918 s on 16 vCPUs (Intel Xeon).", "first guesses at the step's saddles with the learned potential PET-MAD and D3(BJ) (76 atoms): 189 s on 16 vCPUs (AMD EPYC).", "relaxations with a learned potential, and not DFT (73 atoms): 10 s on one shared H100.", "checks of the proposed structures with the learned potential PET-MAD and D3(BJ) (76 atoms): 38 s on 8 vCPUs (Intel Xeon).", "rev-vdW-DF2 single point, with a search for lower electronic states, 2 runs (73 to 74 atoms): 667 to 763 s each on 16 vCPUs (Intel Xeon).", "RPBE single point, with a search for lower electronic states, 2 runs (73 to 74 atoms): 451 to 627 s each on 16 vCPUs (AMD EPYC, Intel Xeon).", "r²SCAN+rVV10 single point, with a search for lower electronic states, 2 runs (73 to 74 atoms): 701 to 937 s each on 32 vCPUs (AMD EPYC).", "rev-vdW-DF2 single point of a molecule in the DFT code, with a search for lower electronic states, 2 runs (2 to 3 atoms): 9 to 32 s each on 8 vCPUs (AMD EPYC, Intel Xeon).", "RPBE single point of a molecule in the DFT code, with a search for lower electronic states, 2 runs (2 to 3 atoms): 6 to 15 s each on 8 vCPUs (AMD EPYC, Intel Xeon).", "rev-vdW-DF2 single points on 4 structures in the DFT code, with a search for lower electronic states (76 atoms): 1,722 s on 16 vCPUs (AMD EPYC).", "RPBE single points on 4 structures in the DFT code, with a search for lower electronic states (76 atoms): 1,822 s on 16 vCPUs (Intel Xeon 6975P-C).", "r²SCAN+rVV10 single points on 4 structures in the DFT code, with a search for lower electronic states (76 atoms): 2,535 s on 32 vCPUs (AMD EPYC).", "r²SCAN+rVV10 force constants by finite differences in the DFT code, 5 runs (73 to 76 atoms): 1,014 to 2,740 s each on 16 vCPUs (AMD EPYC, Intel Xeon).", "r²SCAN+rVV10 force constants by finite differences in the DFT code, 2 runs (2 to 3 atoms): 25 to 49 s each on 8 vCPUs (AMD EPYC)."]}